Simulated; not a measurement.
{"material": "amorphous Nb₀.₇Ga₀.₃O₂.₂ on 4H-SiC", "family": "amorphous insulators on GaN and silicon carbide", "design": {"channel": "4H-SiC", "host": "Nb", "guest": "Ga", "share": 0.3, "nitrogen": 0}, "what": "one periodic stack of amorphous Nb₀.₇Ga₀.₃O₂.₂ and 4H-SiC(0001), with two interfaces", "formula": "Ga9Nb21C120H24O78Si120", "method": "Quenched from the melt with the learned potential PET-MAD, and partly relaxed in r²SCAN with the channel's inner planes held. The barriers use this stack's line-up, HSE06 edges for the channel, and dielectric-dependent PBE0 edges for the vibrating glass. The channel is two mirrored halves, whose backs are capped with hydrogen and face each other across a gap.", "check_against_measurements": {"summary": "Barriers for holes were compared with 18 photoemission values from three groups, mostly of simple oxides on GaN. A change of insulator within one group's values was 0.63 eV off, against 1.03 eV for predicting no change, but among the metal oxides alone it was hardly better than predicting no change. Barriers for electrons failed the same check (1.6 eV off, no better than no change), and oxynitrides, the interface's own dipole and the other properties are unchecked.", "properties": {"barrier for holes": {"bar": "missed, with an error in a change of 0.63 eV, where 0.5 was allowed and predicting no change gives 1.03", "least_change_taken_as_resolved": "0.65 eV"}}, "failed": {"barrier for electrons": "an error in a change of 1.63 eV, against a bar of 0.50 and 1.60 for predicting no change"}}, "known_limit": "Against 12 measured cases on GaN and SiC, ten of this method's conduction edges were within about 0.8 eV, as often high as low. MgO's was about 3 eV too low, and that of an oxide of Al and Ti 1.5 eV too high. So a change in the barrier for electrons between insulators was no better than predicting none.", "caveats": ["By our own rule, a cell is partly crystallised if its cations' strongest Bragg peak is over half a perfect crystal's. Glassy ones have 0.15 to 0.4 of it, and some lie between.", "The hybrid's gaps of these glasses can miss those of real films by about 2 eV either way. Silica's is 9.9 eV against a measured 8.9 (Afanas'ev and Stesmans, 2000), and MgO's barriers on GaN are 2.3 eV for holes and 0.1 for electrons, against a measured 1.2 and 2.8 (Supardan and colleagues, 2019)."], "quench_ps": 13.8, "partly_crystallised": false, "strongest_bragg_peak_of_the_cations": 0.309, "barriers_ev": {"electrons": 0.487, "holes": 2.045}, "r2scan_gap_at_one_k_point_ev": 0.199, "largest_force_left_ev_angstrom": 0.105, "structure_from_learned_potential": {"lattice_angstrom": [[9.228, 5.328, 0.0], [-9.228, 5.328, 0.0], [0.0, 0.0, 48.34]], "sites_fractional": [["Si", 0.0034, 0.5006, 0.5664], ["Si", 0.1629, 0.8312, 0.5658], ["Si", 0.0005, 0.9986, 0.5671], ["Si", 0.1652, 0.3305, 0.5662], ["Si", 0.3334, 0.6728, 0.5668], ["Si", 0.3308, 0.1687, 0.5663], ["Si", 0.5053, 0.505, 0.5685], ["Si", 0.6638, 0.8369, 0.5673], ["Si", 0.4974, 0.0002, 0.5649], ["Si", 0.6649, 0.3292, 0.5682], ["Si", 0.8329, 0.6656, 0.5666], ["Si", 0.8352, 0.1698, 0.5659], ["C", 0.1664, 0.6672, 0.5531], ["C", 0.33, 0.0007, 0.5538], ["C", 0.1643, 0.1652, 0.553], ["C", 0.3349, 0.5023, 0.556], ["C", 0.4992, 0.8342, 0.5528], ["C", 0.5008, 0.3358, 0.5549], ["C", 0.6677, 0.6703, 0.5545], ["C", 0.8338, 0.0007, 0.5548], ["C", 0.6666, 0.1665, 0.5535], ["C", 0.833, 0.4979, 0.5549], ["C", 0.9977, 0.8324, 0.5535], ["C", 0.0018, 0.3351, 0.553], ["Si", 0.1666, 0.6666, 0.5145], ["Si", 0.3325, 0.0001, 0.5147], ["Si", 0.1659, 0.1662, 0.5145], ["Si", 0.3339, 0.5005, 0.5156], ["Si", 0.4999, 0.8332, 0.5144], ["Si", 0.5003, 0.3342, 0.5154], ["Si", 0.6666, 0.6673, 0.5151], ["Si", 0.8333, 0.9999, 0.5151], ["Si", 0.6668, 0.167, 0.5147], ["Si", 0.8331, 0.4994, 0.5153], ["Si", 0.9994, 0.8332, 0.5146], ["Si", 0.0003, 0.3337, 0.5144], ["C", 0.1667, 0.5, 0.5019], ["C", 0.3333, 0.8333, 0.5019], ["C", 0.1667, 1.0, 0.5019], ["C", 0.3333, 0.3333, 0.5019], ["C", 0.5, 0.6667, 0.5019], ["C", 0.5, 0.1667, 0.5019], ["C", 0.6667, 0.5, 0.5019], ["C", 0.8333, 0.8333, 0.5019], ["C", 0.6667, 1.0, 0.5019], ["C", 0.8333, 0.3333, 0.5019], ["C", 0.0, 0.6667, 0.5019], ["C", 0.0, 0.1667, 0.5019], ["Si", 0.1667, 0.5, 0.4627], ["Si", 0.3333, 0.8333, 0.4627], ["Si", 0.1667, 1.0, 0.4627], ["Si", 0.3333, 0.3333, 0.4627], ["Si", 0.5, 0.6667, 0.4627], ["Si", 0.5, 0.1667, 0.4627], ["Si", 0.6667, 0.5, 0.4627], ["Si", 0.8333, 0.8333, 0.4627], ["Si", 0.6667, 1.0, 0.4627], ["Si", 0.8333, 0.3333, 0.4627], ["Si", 0.0, 0.6667, 0.4627], ["Si", 0.0, 0.1667, 0.4627], ["C", 0.1667, 0.6667, 0.4497], ["C", 0.3333, 0.0, 0.4497], ["C", 0.1667, 0.1667, 0.4497], ["C", 0.3333, 0.5, 0.4497], ["C", 0.5, 0.8333, 0.4497], ["C", 0.5, 0.3333, 0.4497], ["C", 0.6667, 0.6667, 0.4497], ["C", 0.8333, 0.0, 0.4497], ["C", 0.6667, 0.1667, 0.4497], ["C", 0.8333, 0.5, 0.4497], ["C", 0.0, 0.8333, 0.4497], ["C", 0.0, 0.3333, 0.4497], ["Si", 0.1667, 0.6667, 0.4106], ["Si", 0.3333, 0.0, 0.4106], ["Si", 0.1667, 0.1667, 0.4106], ["Si", 0.3333, 0.5, 0.4106], ["Si", 0.5, 0.8333, 0.4106], ["Si", 0.5, 0.3333, 0.4106], ["Si", 0.6667, 0.6667, 0.4106], ["Si", 0.8333, 0.0, 0.4106], ["Si", 0.6667, 0.1667, 0.4106], ["Si", 0.8333, 0.5, 0.4106], ["Si", 0.0, 0.8333, 0.4106], ["Si", 0.0, 0.3333, 0.4106], ["C", 1.0, 0.5, 0.3977], ["C", 0.1667, 0.8333, 0.3977], ["C", 0.0, 0.0, 0.3977], ["C", 0.1667, 0.3333, 0.3977], ["C", 0.3333, 0.6667, 0.3977], ["C", 0.3333, 0.1667, 0.3977], ["C", 0.5, 0.5, 0.3977], ["C", 0.6667, 0.8333, 0.3977], ["C", 0.5, 1.0, 0.3977], ["C", 0.6667, 0.3333, 0.3977], ["C", 0.8333, 0.6667, 0.3977], ["C", 0.8333, 0.1667, 0.3977], ["Si", 1.0, 0.5, 0.3586], ["Si", 0.1667, 0.8333, 0.3586], ["Si", 0.0, 0.0, 0.3586], ["Si", 0.1667, 0.3333, 0.3586], ["Si", 0.3333, 0.6667, 0.3586], ["Si", 0.3333, 0.1667, 0.3586], ["Si", 0.5, 0.5, 0.3586], ["Si", 0.6667, 0.8333, 0.3586], ["Si", 0.5, 1.0, 0.3586], ["Si", 0.6667, 0.3333, 0.3586], ["Si", 0.8333, 0.6667, 0.3586], ["Si", 0.8333, 0.1667, 0.3586], ["C", 0.1667, 0.6667, 0.3455], ["C", 0.3333, 0.0, 0.3455], ["C", 0.1667, 0.1667, 0.3455], ["C", 0.3333, 0.5, 0.3455], ["C", 0.5, 0.8333, 0.3455], ["C", 0.5, 0.3333, 0.3455], ["C", 0.6667, 0.6667, 0.3455], ["C", 0.8333, 0.0, 0.3455], ["C", 0.6667, 0.1667, 0.3455], ["C", 0.8333, 0.5, 0.3455], ["C", 0.0, 0.8333, 0.3455], ["C", 0.0, 0.3333, 0.3455], ["H", 0.1667, 0.6667, 0.3234], ["H", 0.3333, 0.0, 0.3234], ["H", 0.1667, 0.1667, 0.3234], ["H", 0.3333, 0.5, 0.3234], ["H", 0.5, 0.8333, 0.3234], ["H", 0.5, 0.3333, 0.3234], ["H", 0.6667, 0.6667, 0.3234], ["H", 0.8333, 0.0, 0.3234], ["H", 0.6667, 0.1667, 0.3234], ["H", 0.8333, 0.5, 0.3234], ["H", 0.0, 0.8333, 0.3234], ["H", 0.0, 0.3333, 0.3234], ["Si", 0.0004, 0.5011, 0.9994], ["Si", 0.1662, 0.8373, 0.9991], ["Si", 0.9991, 0.0032, 0.9998], ["Si", 0.1663, 0.3347, 0.0008], ["Si", 0.3336, 0.6712, 0.0002], ["Si", 0.331, 0.1649, 0.9995], ["Si", 0.4939, 0.4955, 0.9985], ["Si", 0.6687, 0.8318, 0.9971], ["Si", 0.4987, 0.9983, 0.0004], ["Si", 0.6688, 0.3329, 0.0001], ["Si", 0.831, 0.6656, 0.9994], ["Si", 0.8356, 0.1684, 0.0003], ["C", 0.1659, 0.6691, 0.0124], ["C", 0.3334, 1.0, 0.0132], ["C", 0.1663, 0.168, 0.0134], ["C", 0.3326, 0.5022, 0.0128], ["C", 0.5037, 0.8339, 0.0125], ["C", 0.5002, 0.3325, 0.0121], ["C", 0.663, 0.6646, 0.0115], ["C", 0.8308, 0.9989, 0.0123], ["C", 0.6669, 0.166, 0.0129], ["C", 0.8334, 0.5005, 0.0131], ["C", 0.9979, 0.8343, 0.0125], ["C", 0.9999, 0.3345, 0.0133], ["Si", 0.1664, 0.6673, 0.0517], ["Si", 0.3332, 0.9999, 0.052], ["Si", 0.1665, 0.1666, 0.0521], ["Si", 0.3335, 0.5006, 0.0519], ["Si", 0.5013, 0.8334, 0.0517], ["Si", 0.5001, 0.3333, 0.0516], ["Si", 0.6657, 0.6664, 0.0512], ["Si", 0.8324, 0.9992, 0.0517], ["Si", 0.6667, 0.1666, 0.052], ["Si", 0.8334, 0.5002, 0.0519], ["Si", 0.9997, 0.8335, 0.0516], ["Si", 0.9999, 0.3335, 0.0522], ["C", 0.1667, 0.5, 0.065], ["C", 0.3333, 0.8333, 0.065], ["C", 0.1667, 1.0, 0.065], ["C", 0.3333, 0.3333, 0.065], ["C", 0.5, 0.6667, 0.065], ["C", 0.5, 0.1667, 0.065], ["C", 0.6667, 0.5, 0.065], ["C", 0.8333, 0.8333, 0.065], ["C", 0.6667, 1.0, 0.065], ["C", 0.8333, 0.3333, 0.065], ["C", 0.0, 0.6667, 0.065], ["C", 0.0, 0.1667, 0.065], ["Si", 0.1667, 0.5, 0.1042], ["Si", 0.3333, 0.8333, 0.1042], ["Si", 0.1667, 1.0, 0.1042], ["Si", 0.3333, 0.3333, 0.1042], ["Si", 0.5, 0.6667, 0.1042], ["Si", 0.5, 0.1667, 0.1042], ["Si", 0.6667, 0.5, 0.1042], ["Si", 0.8333, 0.8333, 0.1042], ["Si", 0.6667, 1.0, 0.1042], ["Si", 0.8333, 0.3333, 0.1042], ["Si", 0.0, 0.6667, 0.1042], ["Si", 0.0, 0.1667, 0.1042], ["C", 0.1667, 0.6667, 0.1172], ["C", 0.3333, 0.0, 0.1172], ["C", 0.1667, 0.1667, 0.1172], ["C", 0.3333, 0.5, 0.1172], ["C", 0.5, 0.8333, 0.1172], ["C", 0.5, 0.3333, 0.1172], ["C", 0.6667, 0.6667, 0.1172], ["C", 0.8333, 0.0, 0.1172], ["C", 0.6667, 0.1667, 0.1172], ["C", 0.8333, 0.5, 0.1172], ["C", 0.0, 0.8333, 0.1172], ["C", 0.0, 0.3333, 0.1172], ["Si", 0.1667, 0.6667, 0.1563], ["Si", 0.3333, 0.0, 0.1563], ["Si", 0.1667, 0.1667, 0.1563], ["Si", 0.3333, 0.5, 0.1563], ["Si", 0.5, 0.8333, 0.1563], ["Si", 0.5, 0.3333, 0.1563], ["Si", 0.6667, 0.6667, 0.1563], ["Si", 0.8333, 0.0, 0.1563], ["Si", 0.6667, 0.1667, 0.1563], ["Si", 0.8333, 0.5, 0.1563], ["Si", 0.0, 0.8333, 0.1563], ["Si", 0.0, 0.3333, 0.1563], ["C", 1.0, 0.5, 0.1692], ["C", 0.1667, 0.8333, 0.1692], ["C", 0.0, 0.0, 0.1692], ["C", 0.1667, 0.3333, 0.1692], ["C", 0.3333, 0.6667, 0.1692], ["C", 0.3333, 0.1667, 0.1692], ["C", 0.5, 0.5, 0.1692], ["C", 0.6667, 0.8333, 0.1692], ["C", 0.5, 1.0, 0.1692], ["C", 0.6667, 0.3333, 0.1692], ["C", 0.8333, 0.6667, 0.1692], ["C", 0.8333, 0.1667, 0.1692], ["Si", 1.0, 0.5, 0.2083], ["Si", 0.1667, 0.8333, 0.2083], ["Si", 0.0, 0.0, 0.2083], ["Si", 0.1667, 0.3333, 0.2083], ["Si", 0.3333, 0.6667, 0.2083], ["Si", 0.3333, 0.1667, 0.2083], ["Si", 0.5, 0.5, 0.2083], ["Si", 0.6667, 0.8333, 0.2083], ["Si", 0.5, 1.0, 0.2083], ["Si", 0.6667, 0.3333, 0.2083], ["Si", 0.8333, 0.6667, 0.2083], ["Si", 0.8333, 0.1667, 0.2083], ["C", 0.1667, 0.6667, 0.2214], ["C", 0.3333, 0.0, 0.2214], ["C", 0.1667, 0.1667, 0.2214], ["C", 0.3333, 0.5, 0.2214], ["C", 0.5, 0.8333, 0.2214], ["C", 0.5, 0.3333, 0.2214], ["C", 0.6667, 0.6667, 0.2214], ["C", 0.8333, 0.0, 0.2214], ["C", 0.6667, 0.1667, 0.2214], ["C", 0.8333, 0.5, 0.2214], ["C", 0.0, 0.8333, 0.2214], ["C", 0.0, 0.3333, 0.2214], ["H", 0.1667, 0.6667, 0.2435], ["H", 0.3333, 0.0, 0.2435], ["H", 0.1667, 0.1667, 0.2435], ["H", 0.3333, 0.5, 0.2435], ["H", 0.5, 0.8333, 0.2435], ["H", 0.5, 0.3333, 0.2435], ["H", 0.6667, 0.6667, 0.2435], ["H", 0.8333, 0.0, 0.2435], ["H", 0.6667, 0.1667, 0.2435], ["H", 0.8333, 0.5, 0.2435], ["H", 0.0, 0.8333, 0.2435], ["H", 0.0, 0.3333, 0.2435], ["O", 0.8286, 0.5077, 0.9132], ["Nb", 0.1114, 0.5081, 0.7214], ["Nb", 0.1567, 0.9991, 0.9408], ["O", 0.6867, 0.3288, 0.9658], ["O", 0.7494, 0.0763, 0.7968], ["O", 0.6448, 0.8471, 0.6012], ["O", 0.612, 0.1899, 0.8177], ["O", 0.8027, 0.356, 0.7679], ["Nb", 0.9186, 0.5492, 0.7759], ["O", 0.1615, 0.1892, 0.928], ["O", 0.0034, 0.8154, 0.8278], ["O", 0.9935, 0.4985, 0.9658], ["O", 0.6604, 0.3207, 0.6015], ["O", 0.2761, 0.611, 0.6959], ["Nb", 0.7962, 0.384, 0.8835], ["Nb", 0.0142, 0.2416, 0.9351], ["O", 0.3139, 0.3416, 0.6471], ["Nb", 0.6756, 0.5868, 0.6326], ["O", 0.1581, 0.3728, 0.7374], ["O", 0.6691, 0.4295, 0.6518], ["O", 0.1496, 0.3077, 0.5999], ["Nb", 0.9816, 0.3172, 0.6272], ["O", 0.4427, 0.6195, 0.9235], ["O", 0.6285, 0.9425, 0.8716], ["Nb", 0.1951, 0.2297, 0.7197], ["O", 0.0273, 0.502, 0.6007], ["O", 0.6719, 0.8257, 0.9621], ["O", 0.5992, 0.2087, 0.9166], ["O", 0.4646, 0.1801, 0.6524], ["O", 0.1677, 0.8583, 0.9657], ["Ga", 0.647, 0.2375, 0.6356], ["O", 0.3662, 0.969, 0.701], ["Nb", 0.3417, 0.5384, 0.6674], ["O", 0.0223, 0.1845, 0.6444], ["O", 0.8076, 0.6273, 0.7855], ["O", 0.4796, 0.8974, 0.8289], ["O", 0.9133, 0.5162, 0.8586], ["Ga", 0.8445, 0.5109, 0.9497], ["O", 0.0122, 0.9935, 0.6013], ["O", 0.3647, 0.813, 0.9077], ["O", 0.0354, 0.5783, 0.8054], ["O", 0.4366, 0.0438, 0.8691], ["Nb", 0.8376, 0.8012, 0.8118], ["Ga", 0.6664, 0.1522, 0.9477], ["O", 0.3421, 0.6941, 0.9667], ["Nb", 0.5219, 0.8838, 0.6261], ["O", 0.3324, 0.7013, 0.6004], ["Nb", 0.4583, 0.1895, 0.8934], ["Nb", 0.4788, 0.3421, 0.6767], ["O", 0.3514, 0.4095, 0.6975], ["O", 0.8418, 0.3221, 0.6464], ["O", 0.1511, 0.9949, 0.6454], ["O", 0.8412, 0.1772, 0.9658], ["Nb", 0.4275, 0.1217, 0.7261], ["O", 0.5347, 0.5266, 0.6025], ["Nb", 0.1663, 0.679, 0.6279], ["Ga", 0.9882, 0.8328, 0.6251], ["O", 0.6339, 0.9869, 0.9255], ["Nb", 0.6686, 0.0617, 0.8321], ["O", 0.1592, 0.4108, 0.918], ["Ga", 0.0361, 0.6711, 0.838], ["Ga", 0.8196, 0.8655, 0.9326], ["O", 0.0233, 0.6908, 0.6447], ["Nb", 0.3369, 0.4146, 0.933], ["O", 0.1394, 0.8091, 0.5995], ["O", 0.463, 0.7152, 0.6502], ["O", 0.2063, 0.7431, 0.8554], ["O", 0.6147, 0.3449, 0.8709], ["O", 0.5355, 0.1054, 0.7535], ["O", 0.2834, 0.0434, 0.911], ["O", 0.3209, 0.8537, 0.6443], ["O", 0.2806, 0.1424, 0.7436], ["O", 0.9873, 0.8616, 0.9248], ["O", 0.3127, 0.174, 0.5998], ["Nb", 0.1836, 0.1739, 0.6277], ["O", 0.8089, 0.7659, 0.6448], ["O", 0.1636, 0.3424, 0.9671], ["O", 0.834, 0.6669, 0.6007], ["O", 0.1695, 0.5037, 0.6442], ["O", 0.8849, 0.9102, 0.783], ["O", 0.6271, 0.0491, 0.6449], ["O", 0.7865, 0.2049, 0.864], ["O", 0.0315, 0.1111, 0.7062], ["Nb", 0.3933, 0.8349, 0.8653], ["O", 0.8657, 0.2735, 0.9146], ["O", 0.464, 0.4702, 0.9652], ["O", 0.8222, 0.6539, 0.9658], ["O", 0.4407, 0.6795, 0.8645], ["O", 0.9749, 0.4096, 0.6988], ["O", 0.5398, 0.5487, 0.6649], ["O", 0.5067, 0.9976, 0.9664], ["O", 0.4149, 0.3477, 0.9069], ["O", 0.9947, 0.0131, 0.9661], ["O", 0.8509, 0.1908, 0.5994], ["Ga", 0.6707, 0.1814, 0.7821], ["O", 0.8968, 0.0538, 0.9149], ["O", 0.6767, 0.6447, 0.8394], ["Nb", 0.4677, 0.7986, 0.9364], ["Nb", 0.6445, 0.7555, 0.8644], ["O", 0.7169, 0.7693, 0.8998], ["O", 0.0492, 0.6144, 0.7441], ["O", 0.5623, 0.306, 0.7081], ["O", 0.3011, 0.1636, 0.6901], ["Ga", 0.7614, 0.0825, 0.8955], ["Ga", 0.3101, 0.0027, 0.6662], ["O", 0.4924, 0.9974, 0.5984], ["O", 0.3139, 0.1537, 0.9664], ["O", 0.7703, 0.9107, 0.8362]]}, "structure_after_r2scan": {"lattice_angstrom": [[9.228, 5.328, 0.0], [-9.228, 5.328, 0.0], [0.0, 0.0, 48.34]], "sites_fractional": [["Si", 0.0036, 0.4998, 0.5667], ["Si", 0.1629, 0.8304, 0.5661], ["Si", 0.0008, 0.9981, 0.5673], ["Si", 0.1651, 0.3297, 0.5664], ["Si", 0.3334, 0.6724, 0.5669], ["Si", 0.3317, 0.1685, 0.5664], ["Si", 0.5055, 0.5041, 0.5686], ["Si", 0.664, 0.8361, 0.5673], ["Si", 0.4976, 0.9999, 0.5652], ["Si", 0.6653, 0.3287, 0.5682], ["Si", 0.8329, 0.6653, 0.5666], ["Si", 0.835, 0.1691, 0.566], ["C", 0.1664, 0.6667, 0.5533], ["C", 0.3303, 0.0002, 0.5541], ["C", 0.1649, 0.165, 0.5532], ["C", 0.3349, 0.5017, 0.5563], ["C", 0.4994, 0.834, 0.553], ["C", 0.5012, 0.3353, 0.5549], ["C", 0.6676, 0.6697, 0.5545], ["C", 0.8341, 0.0003, 0.555], ["C", 0.6666, 0.1658, 0.5536], ["C", 0.8334, 0.4978, 0.5551], ["C", 0.998, 0.832, 0.5536], ["C", 0.0017, 0.3343, 0.5532], ["Si", 0.1665, 0.6665, 0.5145], ["Si", 0.3324, 0.9999, 0.5148], ["Si", 0.1659, 0.166, 0.5146], ["Si", 0.3339, 0.5004, 0.5156], ["Si", 0.4999, 0.8332, 0.5145], ["Si", 0.5004, 0.334, 0.5153], ["Si", 0.6666, 0.6672, 0.5151], ["Si", 0.8334, 0.9997, 0.5151], ["Si", 0.6668, 0.1667, 0.5147], ["Si", 0.8333, 0.4993, 0.5153], ["Si", 0.9995, 0.8331, 0.5147], ["Si", 0.0003, 0.3336, 0.5145], ["C", 0.1667, 0.5, 0.5019], ["C", 0.3333, 0.8333, 0.5019], ["C", 0.1667, 1.0, 0.5019], ["C", 0.3333, 0.3333, 0.5019], ["C", 0.5, 0.6667, 0.5019], ["C", 0.5, 0.1667, 0.5019], ["C", 0.6667, 0.5, 0.5019], ["C", 0.8333, 0.8333, 0.5019], ["C", 0.6667, 1.0, 0.5019], ["C", 0.8333, 0.3333, 0.5019], ["C", 0.0, 0.6667, 0.5019], ["C", 0.0, 0.1667, 0.5019], ["Si", 0.1667, 0.5, 0.4627], ["Si", 0.3333, 0.8333, 0.4627], ["Si", 0.1667, 1.0, 0.4627], ["Si", 0.3333, 0.3333, 0.4627], ["Si", 0.5, 0.6667, 0.4627], ["Si", 0.5, 0.1667, 0.4627], ["Si", 0.6667, 0.5, 0.4627], ["Si", 0.8333, 0.8333, 0.4627], ["Si", 0.6667, 1.0, 0.4627], ["Si", 0.8333, 0.3333, 0.4627], ["Si", 0.0, 0.6667, 0.4627], ["Si", 0.0, 0.1667, 0.4627], ["C", 0.1667, 0.6667, 0.4497], ["C", 0.3333, 0.0, 0.4497], ["C", 0.1667, 0.1667, 0.4497], ["C", 0.3333, 0.5, 0.4497], ["C", 0.5, 0.8333, 0.4497], ["C", 0.5, 0.3333, 0.4497], ["C", 0.6667, 0.6667, 0.4497], ["C", 0.8333, 0.0, 0.4497], ["C", 0.6667, 0.1667, 0.4497], ["C", 0.8333, 0.5, 0.4497], ["C", 0.0, 0.8333, 0.4497], ["C", 0.0, 0.3333, 0.4497], ["Si", 0.1667, 0.6667, 0.4106], ["Si", 0.3333, 0.0, 0.4106], ["Si", 0.1667, 0.1667, 0.4106], ["Si", 0.3333, 0.5, 0.4106], ["Si", 0.5, 0.8333, 0.4106], ["Si", 0.5, 0.3333, 0.4106], ["Si", 0.6667, 0.6667, 0.4106], ["Si", 0.8333, 0.0, 0.4106], ["Si", 0.6667, 0.1667, 0.4106], ["Si", 0.8333, 0.5, 0.4106], ["Si", 0.0, 0.8333, 0.4106], ["Si", 0.0, 0.3333, 0.4106], ["C", 1.0, 0.5, 0.3977], ["C", 0.1667, 0.8333, 0.3977], ["C", 0.0, 0.0, 0.3977], ["C", 0.1667, 0.3333, 0.3977], ["C", 0.3333, 0.6667, 0.3977], ["C", 0.3333, 0.1667, 0.3977], ["C", 0.5, 0.5, 0.3977], ["C", 0.6667, 0.8333, 0.3977], ["C", 0.5, 1.0, 0.3977], ["C", 0.6667, 0.3333, 0.3977], ["C", 0.8333, 0.6667, 0.3977], ["C", 0.8333, 0.1667, 0.3977], ["Si", 1.0, 0.5, 0.3586], ["Si", 0.1667, 0.8333, 0.3586], ["Si", 0.0, 0.0, 0.3586], ["Si", 0.1667, 0.3333, 0.3586], ["Si", 0.3333, 0.6667, 0.3586], ["Si", 0.3333, 0.1667, 0.3586], ["Si", 0.5, 0.5, 0.3586], ["Si", 0.6667, 0.8333, 0.3586], ["Si", 0.5, 1.0, 0.3586], ["Si", 0.6667, 0.3333, 0.3586], ["Si", 0.8333, 0.6667, 0.3586], ["Si", 0.8333, 0.1667, 0.3586], ["C", 0.1667, 0.6667, 0.3455], ["C", 0.3333, 0.0, 0.3455], ["C", 0.1667, 0.1667, 0.3455], ["C", 0.3333, 0.5, 0.3455], ["C", 0.5, 0.8333, 0.3455], ["C", 0.5, 0.3333, 0.3455], ["C", 0.6667, 0.6667, 0.3455], ["C", 0.8333, 0.0, 0.3455], ["C", 0.6667, 0.1667, 0.3455], ["C", 0.8333, 0.5, 0.3455], ["C", 0.0, 0.8333, 0.3455], ["C", 0.0, 0.3333, 0.3455], ["H", 0.1667, 0.6667, 0.3234], ["H", 0.3333, 0.0, 0.3234], ["H", 0.1667, 0.1667, 0.3234], ["H", 0.3333, 0.5, 0.3234], ["H", 0.5, 0.8333, 0.3234], ["H", 0.5, 0.3333, 0.3234], ["H", 0.6667, 0.6667, 0.3234], ["H", 0.8333, 0.0, 0.3234], ["H", 0.6667, 0.1667, 0.3234], ["H", 0.8333, 0.5, 0.3234], ["H", 0.0, 0.8333, 0.3234], ["H", 0.0, 0.3333, 0.3234], ["Si", 0.0006, 0.5004, 0.9995], ["Si", 0.1671, 0.8364, 0.9997], ["Si", 0.9987, 0.0001, 0.0], ["Si", 0.1664, 0.3332, 0.0011], ["Si", 0.3347, 0.67, 0.0003], ["Si", 0.331, 0.1642, 0.0001], ["Si", 0.4953, 0.4942, 0.9994], ["Si", 0.6684, 0.831, 0.9982], ["Si", 0.4989, 0.9978, 0.0008], ["Si", 0.6683, 0.3314, 0.0003], ["Si", 0.8316, 0.665, 0.9997], ["Si", 0.8366, 0.1682, 0.0002], ["C", 0.1669, 0.6681, 0.0123], ["C", 0.3338, 0.9995, 0.0135], ["C", 0.1657, 0.1662, 0.0134], ["C", 0.3331, 0.5012, 0.0129], ["C", 0.5033, 0.8331, 0.0128], ["C", 0.5004, 0.331, 0.0125], ["C", 0.6639, 0.6638, 0.0119], ["C", 0.8318, 0.9988, 0.0124], ["C", 0.6677, 0.1653, 0.013], ["C", 0.8333, 0.4996, 0.0131], ["C", 0.9984, 0.8327, 0.0127], ["C", 0.0006, 0.3342, 0.0132], ["Si", 0.1665, 0.667, 0.0517], ["Si", 0.3333, 0.9998, 0.0521], ["Si", 0.1662, 0.1662, 0.0521], ["Si", 0.3334, 0.5004, 0.0519], ["Si", 0.5011, 0.8332, 0.0519], ["Si", 0.5002, 0.3329, 0.0518], ["Si", 0.6658, 0.6661, 0.0515], ["Si", 0.8326, 0.9994, 0.0517], ["Si", 0.6669, 0.1664, 0.052], ["Si", 0.8333, 0.5, 0.0519], ["Si", 0.9997, 0.8331, 0.0518], ["Si", 0.9999, 0.3334, 0.0521], ["C", 0.1667, 0.5, 0.065], ["C", 0.3333, 0.8333, 0.065], ["C", 0.1667, 1.0, 0.065], ["C", 0.3333, 0.3333, 0.065], ["C", 0.5, 0.6667, 0.065], ["C", 0.5, 0.1667, 0.065], ["C", 0.6667, 0.5, 0.065], ["C", 0.8333, 0.8333, 0.065], ["C", 0.6667, 1.0, 0.065], ["C", 0.8333, 0.3333, 0.065], ["C", 0.0, 0.6667, 0.065], ["C", 0.0, 0.1667, 0.065], ["Si", 0.1667, 0.5, 0.1042], ["Si", 0.3333, 0.8333, 0.1042], ["Si", 0.1667, 1.0, 0.1042], ["Si", 0.3333, 0.3333, 0.1042], ["Si", 0.5, 0.6667, 0.1042], ["Si", 0.5, 0.1667, 0.1042], ["Si", 0.6667, 0.5, 0.1042], ["Si", 0.8333, 0.8333, 0.1042], ["Si", 0.6667, 1.0, 0.1042], ["Si", 0.8333, 0.3333, 0.1042], ["Si", 0.0, 0.6667, 0.1042], ["Si", 0.0, 0.1667, 0.1042], ["C", 0.1667, 0.6667, 0.1172], ["C", 0.3333, 0.0, 0.1172], ["C", 0.1667, 0.1667, 0.1172], ["C", 0.3333, 0.5, 0.1172], ["C", 0.5, 0.8333, 0.1172], ["C", 0.5, 0.3333, 0.1172], ["C", 0.6667, 0.6667, 0.1172], ["C", 0.8333, 0.0, 0.1172], ["C", 0.6667, 0.1667, 0.1172], ["C", 0.8333, 0.5, 0.1172], ["C", 0.0, 0.8333, 0.1172], ["C", 0.0, 0.3333, 0.1172], ["Si", 0.1667, 0.6667, 0.1563], ["Si", 0.3333, 0.0, 0.1563], ["Si", 0.1667, 0.1667, 0.1563], ["Si", 0.3333, 0.5, 0.1563], ["Si", 0.5, 0.8333, 0.1563], ["Si", 0.5, 0.3333, 0.1563], ["Si", 0.6667, 0.6667, 0.1563], ["Si", 0.8333, 0.0, 0.1563], ["Si", 0.6667, 0.1667, 0.1563], ["Si", 0.8333, 0.5, 0.1563], ["Si", 0.0, 0.8333, 0.1563], ["Si", 0.0, 0.3333, 0.1563], ["C", 1.0, 0.5, 0.1692], ["C", 0.1667, 0.8333, 0.1692], ["C", 0.0, 0.0, 0.1692], ["C", 0.1667, 0.3333, 0.1692], ["C", 0.3333, 0.6667, 0.1692], ["C", 0.3333, 0.1667, 0.1692], ["C", 0.5, 0.5, 0.1692], ["C", 0.6667, 0.8333, 0.1692], ["C", 0.5, 1.0, 0.1692], ["C", 0.6667, 0.3333, 0.1692], ["C", 0.8333, 0.6667, 0.1692], ["C", 0.8333, 0.1667, 0.1692], ["Si", 1.0, 0.5, 0.2083], ["Si", 0.1667, 0.8333, 0.2083], ["Si", 0.0, 0.0, 0.2083], ["Si", 0.1667, 0.3333, 0.2083], ["Si", 0.3333, 0.6667, 0.2083], ["Si", 0.3333, 0.1667, 0.2083], ["Si", 0.5, 0.5, 0.2083], ["Si", 0.6667, 0.8333, 0.2083], ["Si", 0.5, 1.0, 0.2083], ["Si", 0.6667, 0.3333, 0.2083], ["Si", 0.8333, 0.6667, 0.2083], ["Si", 0.8333, 0.1667, 0.2083], ["C", 0.1667, 0.6667, 0.2214], ["C", 0.3333, 0.0, 0.2214], ["C", 0.1667, 0.1667, 0.2214], ["C", 0.3333, 0.5, 0.2214], ["C", 0.5, 0.8333, 0.2214], ["C", 0.5, 0.3333, 0.2214], ["C", 0.6667, 0.6667, 0.2214], ["C", 0.8333, 0.0, 0.2214], ["C", 0.6667, 0.1667, 0.2214], ["C", 0.8333, 0.5, 0.2214], ["C", 0.0, 0.8333, 0.2214], ["C", 0.0, 0.3333, 0.2214], ["H", 0.1667, 0.6667, 0.2435], ["H", 0.3333, 0.0, 0.2435], ["H", 0.1667, 0.1667, 0.2435], ["H", 0.3333, 0.5, 0.2435], ["H", 0.5, 0.8333, 0.2435], ["H", 0.5, 0.3333, 0.2435], ["H", 0.6667, 0.6667, 0.2435], ["H", 0.8333, 0.0, 0.2435], ["H", 0.6667, 0.1667, 0.2435], ["H", 0.8333, 0.5, 0.2435], ["H", 0.0, 0.8333, 0.2435], ["H", 0.0, 0.3333, 0.2435], ["O", 0.8287, 0.5031, 0.9135], ["Nb", 0.1198, 0.5026, 0.7226], ["Nb", 0.1687, 0.998, 0.9407], ["O", 0.6857, 0.3268, 0.9659], ["O", 0.7646, 0.0835, 0.7968], ["O", 0.646, 0.8444, 0.6014], ["O", 0.6121, 0.1789, 0.8187], ["O", 0.789, 0.3701, 0.7706], ["Nb", 0.9235, 0.561, 0.7763], ["O", 0.1689, 0.1855, 0.928], ["O", 0.0345, 0.826, 0.8322], ["O", 0.993, 0.4988, 0.9659], ["O", 0.6622, 0.3201, 0.6015], ["O", 0.2802, 0.608, 0.6959], ["Nb", 0.8035, 0.3802, 0.8844], ["Nb", 0.0238, 0.2454, 0.9347], ["O", 0.3151, 0.3388, 0.6474], ["Nb", 0.6772, 0.5884, 0.6325], ["O", 0.1723, 0.3737, 0.7391], ["O", 0.6707, 0.4294, 0.6513], ["O", 0.1494, 0.3061, 0.6003], ["Nb", 0.9818, 0.3145, 0.6272], ["O", 0.4556, 0.6117, 0.9247], ["O", 0.6434, 0.9363, 0.8721], ["Nb", 0.2059, 0.2289, 0.7212], ["O", 0.0283, 0.5, 0.6009], ["O", 0.6726, 0.825, 0.9632], ["O", 0.6156, 0.2066, 0.9153], ["O", 0.4693, 0.1793, 0.6528], ["O", 0.1718, 0.8581, 0.9662], ["Ga", 0.6498, 0.2372, 0.6353], ["O", 0.3776, 0.9715, 0.7009], ["Nb", 0.3438, 0.5362, 0.6675], ["O", 0.0247, 0.1847, 0.6448], ["O", 0.8406, 0.6703, 0.785], ["O", 0.498, 0.8867, 0.8289], ["O", 0.9282, 0.5117, 0.86], ["Ga", 0.8424, 0.5088, 0.9502], ["O", 0.0136, 0.9932, 0.6017], ["O", 0.378, 0.7994, 0.9068], ["O", 0.0325, 0.5788, 0.8059], ["O", 0.451, 0.0288, 0.8695], ["Nb", 0.8862, 0.8349, 0.8134], ["Ga", 0.664, 0.1458, 0.9486], ["O", 0.3482, 0.6912, 0.9666], ["Nb", 0.5238, 0.8826, 0.6259], ["O", 0.3325, 0.7013, 0.6006], ["Nb", 0.4703, 0.1799, 0.892], ["Nb", 0.4846, 0.3428, 0.6766], ["O", 0.3543, 0.4082, 0.6974], ["O", 0.8428, 0.3191, 0.6471], ["O", 0.1538, 0.9952, 0.6459], ["O", 0.8429, 0.1778, 0.9656], ["Nb", 0.4423, 0.1256, 0.7259], ["O", 0.5342, 0.5232, 0.6028], ["Nb", 0.1689, 0.6774, 0.6281], ["Ga", 0.9913, 0.8319, 0.6248], ["O", 0.6387, 0.9839, 0.9261], ["Nb", 0.6778, 0.0557, 0.8327], ["O", 0.1755, 0.4107, 0.9182], ["Ga", 0.0488, 0.6689, 0.8403], ["Ga", 0.8357, 0.8694, 0.9356], ["O", 0.0246, 0.6888, 0.6445], ["Nb", 0.3458, 0.401, 0.9339], ["O", 0.1396, 0.8086, 0.6], ["O", 0.4635, 0.7137, 0.6499], ["O", 0.2235, 0.7248, 0.8547], ["O", 0.6215, 0.3381, 0.8703], ["O", 0.5487, 0.1077, 0.7529], ["O", 0.3033, 0.0395, 0.9125], ["O", 0.3215, 0.8519, 0.6449], ["O", 0.2987, 0.1473, 0.7442], ["O", 0.0, 0.8651, 0.924], ["O", 0.3157, 0.1741, 0.6001], ["Nb", 0.1856, 0.1728, 0.6276], ["O", 0.8144, 0.7643, 0.6456], ["O", 0.1647, 0.337, 0.9672], ["O", 0.8341, 0.6683, 0.6009], ["O", 0.1691, 0.5015, 0.6446], ["O", 0.977, 0.9719, 0.7899], ["O", 0.6286, 0.0474, 0.6449], ["O", 0.7885, 0.1976, 0.8646], ["O", 0.0392, 0.1065, 0.7096], ["Nb", 0.409, 0.818, 0.8662], ["O", 0.8839, 0.2796, 0.9131], ["O", 0.4699, 0.4656, 0.966], ["O", 0.8242, 0.6556, 0.9658], ["O", 0.4667, 0.671, 0.8643], ["O", 0.981, 0.3955, 0.7008], ["O", 0.5434, 0.5498, 0.6651], ["O", 0.5062, 0.9965, 0.9669], ["O", 0.4295, 0.3373, 0.9088], ["O", 0.9926, 0.0016, 0.9661], ["O", 0.8497, 0.1886, 0.5998], ["Ga", 0.6793, 0.1842, 0.7834], ["O", 0.9034, 0.0545, 0.9165], ["O", 0.7298, 0.66, 0.8434], ["Nb", 0.4795, 0.7875, 0.937], ["Nb", 0.6727, 0.7583, 0.866], ["O", 0.7292, 0.7723, 0.9026], ["O", 0.0576, 0.6069, 0.745], ["O", 0.5714, 0.3141, 0.7079], ["O", 0.3088, 0.1641, 0.6906], ["Ga", 0.7673, 0.0799, 0.8967], ["Ga", 0.3143, 0.0026, 0.6666], ["O", 0.4924, 0.9961, 0.5989], ["O", 0.3155, 0.1555, 0.9668], ["O", 0.7909, 0.9175, 0.8363]]}, "definitions": "The barrier for holes is the channel's valence edge less the insulator's, and that for electrons is the insulator's conduction edge less the channel's. By our own rule, the glass's valence edge passes over one filled level for every 20 anions, which in oxides usually puts it 0.2 to 0.7 eV under the highest, and with nitrogen can put it further. Its conduction edge passes over up to as many empty levels that are spread over fewer than ten atoms.", "run_times": ["r²SCAN and HSE06 on the channel's crystal (8 atoms): 8 s on 16 vCPUs (Intel Xeon).", "melt, quench and vibrations of the glass with PET-MAD, 6 runs (96 atoms): 2,056 to 3,158 s each on 4 vCPUs (AMD EPYC).", "r²SCAN relaxation of the glass in the DFT code, 6 runs (96 atoms): 209 to 588 s each on 16 vCPUs (AMD EPYC, Intel Xeon).", "levels of the glass in the DFT code, once with HSE06 and twice with dielectric-dependent PBE0, 6 runs (96 atoms): 271 to 577 s each on 16 vCPUs (AMD EPYC, Intel Xeon).", "melt and quench of the insulator on the channel with PET-MAD, 10 runs (276 atoms): 643 to 1,804 s each on 16 vCPUs (AMD EPYC, Intel Xeon).", "r²SCAN relaxation of the stack in the DFT code, 10 runs (372 atoms): 258 to 443 s each on 16 vCPUs (AMD EPYC, Intel Xeon)."]}